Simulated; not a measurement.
{"formula": "Ca2FeTaO6", "space_group": "P2_1/c", "property": "band gap and magnetic moments under pressure", "method": {"name": "r²SCAN+U (U = 2.5 eV on Fe), from cells of slightly less and more volume with the shape and atoms relaxed, at 0 K", "program": "dft", "known_error": "In our tests of r²SCAN on nine mostly stiff crystals without moments, the gap's dE/d ln V was on average 1.0 eV from the measured one and its dE/dP 7 meV per GPa, though a soft crystal's error per GPa can be many times that, and those tests say nothing of a magnet's slopes."}, "notes": ["The slopes leave out spin–orbit coupling, which can change them.", "The remaining notes are on the crystal's structure and ground state.", "In our tests on oxides, the gap in r²SCAN with a U missed measured ones by 0.5 eV on average, and was about as often too wide as too narrow.", "r²SCAN+U can choose the wrong magnetic order, or give one to a crystal that really has none."], "caution": "Some of these results are doubtful; see the notes after them.", "values": {"gap_slope_with_pressure_meV_per_GPa": null, "gap_slope_with_log_volume_eV": null, "least_direct_gap_slope_with_log_volume_eV": null, "log_moment_slope_with_log_volume": 0.04, "hydrostatic_bulk_modulus_GPa": 177}, "structure": {"cell": {"a": 5.428, "b": 5.566, "c": 9.441, "beta": 124.91}, "sites": [["Ca", "4e", 0.2371, 0.0486, 0.7486], ["Fe", "2a", 0, 0, 0], ["Ta", "2d", 0.5, 0, 0.5], ["O", "4e", 0.1612, 0.2026, 0.4546], ["O", "4e", 0.2511, 0.7089, 0.4518], ["O", "4e", 0.3417, 0.0272, 0.2523]], "relaxed_in": "r²SCAN+U (U = 2.5 eV on Fe)", "starting_structure": "a guess, made by putting other elements into another crystal's structure, and relaxing or resizing it with learned potentials"}, "ground_state": {"method": "r²SCAN+U", "program": "dft", "energy_above_hull_meV_per_atom": 0, "band_gap_eV": 2.71, "band_gap_with_spin_orbit_eV": 2.69, "magnetic_order": "antiferromagnetic"}, "notes_on_the_results": {"notes": ["With 2% less and more volume (steps of 0.02 in ln V), and the shape and atoms relaxed, in the same magnetic order, the pressure changes by +3.70 and −3.40 GPa, which is a bulk modulus of 177 GPa. Each 1% of volume changes a by 0.34%, b by 0.31% and c by 0.35%, and the angles too.", "The r²SCAN+U gap changes by 0 meV when squeezed and by −10 meV when stretched. Those make no single slope. The squeezed side alone gives a dE/d ln V of 0.00 eV and the stretched side −0.52, and neither counts as a result.", "The least direct gap changes by +2 meV when squeezed and by −12 meV when stretched. Those make no single slope. The squeezed side alone gives a dE/d ln V of −0.08 eV and the stretched side −0.60, and neither counts as a result.", "The integral of the spin density's size, which is 0.50 μB per atom, changes by −0.08% when squeezed and by +0.07% when stretched, so d ln m/d ln V is 0.04.", "The remaining notes are on the crystal's structure and ground state.", "Learned potentials relaxed some other structures of this formula and put them higher, and DFT didn't calculate them, so one may still be lower."]}, "run_times": {"this_property": ["r²SCAN+U relaxation in a fixed cell, 7 runs (40 atoms, 96 k-points, spin-polarised): from 50 s (1 step) to 2.1 min (4 steps) on 16 vCPUs (AMD EPYC), summing to 10 min.", "r²SCAN+U single point with band energies, 3 runs (40 atoms, 96 k-points, spin-polarised): from 56 s (bands at 35 k-points) to 1.9 min (bands at 72 k-points) on 16 vCPUs (AMD EPYC), summing to 3.8 min.", "Together these used 3.8 vCPU-hours."]}}